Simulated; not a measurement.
{"fragment": "Al(CH3CH(CH2)CH3)2", "formula": "AlC8H18", "abbreviations": {"CH3CH(CH2)CH3": "isobutyl, C4H9"}, "face": "γ-TiAl(110)", "about": "Part of a network of reactions for the thermal atomic layer deposition of TiAl on itself. The slab was cut from the crystal at rev-vdW-DF2's lattice (a = 2.808, c = 4.064 Å), and is 8.4 Å thick, with its lowest 57% of atoms held and Al outermost. Its indices are those of the usual four-atom cell, whose a is √2 times that one. In rev-vdW-DF2 it had the lowest surface energy, by only 1 to 3%, of 8 endings of 5 low-index faces that aren't polar, each in its smallest cell, at chemical potentials midway between those of the film's equilibria with its two neighbouring solids. In rev-vdW-DF2's tests of this slab with Cl, CO and an adatom, a finer k-mesh than the energies' moved an energy of adsorption by up to 0.02 eV (1.3%), a wider cell (where the site was the same) by 0.02 eV (1.4%), and more held layers by 0.09 eV (6.0%), where the percentages are of those energies' mean size. The film is taken to be this form of the crystal, though it may grow in another, or be amorphous. The clean slab has no moment in rev-vdW-DF2, but r²SCAN+rVV10 has a magnetic state that is 5 meV an atom lower, which isn't used.", "method": "Plane-wave PAW DFT. rev-vdW-DF2 made the structures and vibrations, from starts that learned potentials proposed, and r²SCAN+rVV10, optB88-vdW and RPBE are single points on those structures. optB88-vdW is close kin to rev-vdW-DF2, so their agreement shows little, and RPBE has no dispersion, so it binds large fragments too weakly. A star marks what is adsorbed. Each fragment is alone in its cell on a clean face, where a film that grows is crowded and rough. Energies are electronic, with no zero-point energy unless they say so. The slab is Al48Ti36, with its lowest 48 atoms held, in a cell of 1.37 nm² by 27.5 Å, with a dipole correction. Its k-mesh is 2×2 shifted for structures and 3×3 for energies, which are extrapolated from a Gaussian smearing of 0.2 eV. Each energy had a search for lower electronic states. rev-vdW-DF2's also tested for a magnet, and the other methods have spin only where it found one. Free molecules and solids were relaxed in rev-vdW-DF2 too, in cells and meshes of their own, and each method has one cutoff for them and the slab. Atoms count as bonded within 1.22 times the sum of their covalent radii plus 0.1 Å, and hollows of different stacking aren't told apart. Wavenumbers are with the slab held still, so by the reduced mass the stretch of a bond to one of its atoms is too low, by up to about half where that atom is much the lighter.", "search": "The learned potential PET-MAD relaxed 112 starts, which were made by docking it at random sites. It then tried 96 changes to the lowest. Another learned potential relaxed 144 more starts. DFT relaxed 5 of the proposed structures.", "known_errors": ["Against 9 binding energies of H, O and small molecules on Ru, Rh and Ir, derived from measurements, the mean absolute error was 0.33 eV (29% of the mean size) in rev-vdW-DF2, 0.49 (43%) in r²SCAN+rVV10, 0.33 (29%) in optB88-vdW and 0.29 (25%) in RPBE. In rev-vdW-DF2, all of them were too strong. RPBE's error is mostly that of NH₃ and two alkanes, which it binds too weakly or not at all. In rev-vdW-DF2, 7 differences between them of over 0.2 eV (0.61 on average) were 25% off, and 100% had the right sign. So rev-vdW-DF2 missed our pass mark (0.2 eV and 25%, with differences under 50% off and 85% right in sign). Trends between faces are barely tested. No measured case had a halogen, a precursor or a large ligand, or was on Mo or a compound.", "In all 26 whole reactions that were checked against tabulated enthalpies (of metal halides, carbonyls and RuO₄), all four methods put the way from the gaseous precursor to the film too far uphill, by a mean 1.6 to 1.9 eV a molecule (47% to 57% of the mean size). Their spread doesn't show this error, and how it's shared among the steps is unknown.", "A random 75 early fragments were searched again, about three times as hard and from another seed. In rev-vdW-DF2 that found a state over 0.1 eV lower (3% of a mean formation energy) in 6 of them, by at most 0.8 eV. The larger ones among them had had about 50 to 65 starts on PET-MAD, where later ones have 112."], "first_starts_that_became_something_else_on_PET-MAD": {"Al(CH3CH(CH2)CH3)* + CH3CH(CH2)CH3*": 8}, "formation_energy_eV": {"reaction": "Al(solid) + 8 CH4(g) → Al(CH3CH(CH2)CH3)2* + 7 H2(g)", "rev-vdW-DF2": 3.96, "r²SCAN+rVV10": 4.5, "optB88-vdW": 3.78, "RPBE": 6.26, "range": "2.48 eV, 54% of their mean size (0.72 eV without RPBE)", "signs": "agree"}, "in_rev-vdW-DF2": {"bonded": "Al to 3 Al and 1 Ti; C to 1 Al", "bonds_to_the_slab_Å": {"Al1–Al(s)": [2.59, 2.9, 2.93], "Al1–Ti(s)": [2.73], "C2–Al(s)": [2.29]}, "own_bonds_Å": {"Al1–C2": 2.2, "C2–C5": 1.54, "C5–C7": 1.53, "C5–C11": 1.53, "Al1–C15": 2.01, "C15–C18": 1.54, "C18–C20": 1.53, "C18–C24": 1.53}, "bader_charge_e": -0.51, "bader_charges_e": {"Al1": 1.11, "C2": -0.82, "C5": 0.08, "C7": 0.02, "C11": 0.02, "C15": -0.66, "C18": 0.07, "C20": 0.02, "C24": 0.02}, "work_function_eV": {"clean": 4.29, "with_it": 4.01}, "d_band_centre_of_the_bonded_atoms_when_clean_eV": 1.13, "largest_move_of_a_slab_atom_Å": 0.18, "wavenumbers_cm-1": "26 41 46 47 62 78 86 113 123 173 188 213 219 241 245 258 273 297 348 375 378 403 415 494 537 612 656 797 798 889 892 920 925 938 940 975 989 1039 1051 1139 1142 1149 1159 1179 1184 1273 1294 1304 1309 1343 1346 1361 1363 1371 1390 1424 1424 1434 1436 1444 1445 1447 1450 2759 2821 2841 2879 2901 2908 2909 2919 2921 2933 2957 2972 2981 2986 2987 2988 2989 2999", "poses_and_their_eV_above_it_on_the_structures_mesh": [["Al to 3 Al and 1 Ti; C to 1 Al", 0.0], ["Al to 4 Al and 1 Ti; C to 1 Al", 0.1]], "structure_Å": "Al1 0.00 0.00 1.42; C2 1.57 -1.19 2.39; H3 2.66 -1.26 2.16; H4 1.58 -0.41 3.18; C5 1.14 -2.54 3.00; H6 1.04 -3.27 2.16; C7 -0.23 -2.48 3.67; H8 -0.52 -3.48 4.04; H9 -1.02 -2.14 2.98; H10 -0.22 -1.79 4.53; C11 2.20 -3.09 3.95; H12 2.35 -2.41 4.81; H13 1.91 -4.08 4.35; H14 3.17 -3.21 3.44; C15 -0.84 0.99 2.96; H16 -1.93 0.98 2.80; H17 -0.67 0.44 3.91; C18 -0.36 2.45 3.12; H19 -0.38 2.93 2.12; C20 -1.29 3.25 4.03; H21 -2.32 3.25 3.64; H22 -1.31 2.82 5.05; H23 -0.96 4.30 4.12; C24 1.08 2.51 3.62; H25 1.18 2.03 4.61; H26 1.43 3.55 3.72; H27 1.79 2.00 2.94; Ti(s) -0.20 0.28 -1.29; Al(s) 1.93 -1.14 0.13; Al(s) -2.32 -1.10 0.01; Al(s) 1.86 1.69 -0.03"}, "doubts": ["Some of these results are doubtful; see the notes after them."], "notes_on_the_results": {"doubts": ["In DFT 3 of its 5 starts didn't stay whole, and the lowest of those became Al(CH3CH(CH2)CH3)* + CH3CH(CH2)CH3*, so this minimum may be a high and short-lived one, whose energy is no guide to how strongly the face binds it."]}, "run_times": ["a search for a fragment's poses with the learned potential PET-MAD (111 atoms): 1,105 s on 16 vCPUs (AMD EPYC).", "relaxations with a learned potential, and not DFT (111 atoms): 55 s on one shared H100.", "rev-vdW-DF2 relaxation of a slab, 6 runs (84 to 111 atoms): 24 to 563 s each on 16 vCPUs (AMD EPYC).", "rev-vdW-DF2 single point on a slab, with a search for lower electronic states, 4 runs (84 to 111 atoms): 22 to 435 s each on 16 vCPUs (AMD EPYC).", "r²SCAN+rVV10 single point on a slab, with a search for lower electronic states, 2 runs (84 to 111 atoms): 122 to 303 s each on 16 vCPUs (AMD EPYC, Intel Xeon).", "optB88-vdW single point on a slab, with a search for lower electronic states, 2 runs (84 to 111 atoms): 37 to 177 s each on 16 vCPUs (AMD EPYC, Intel Xeon).", "RPBE single point on a slab, with a search for lower electronic states, 2 runs (84 to 111 atoms): 27 to 85 s each on 16 vCPUs (AMD EPYC).", "rev-vdW-DF2 force constants of an adsorbate by finite differences in the DFT code, 5 runs (111 atoms): 512 to 851 s each on 16 vCPUs (AMD EPYC, Intel Xeon)."]}